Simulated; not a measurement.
{"formula": "Zr3NbFe8", "space_group": "R3m", "property": "magnetic moments under pressure", "method": {"name": "r²SCAN, from cells of slightly less and more volume with the shape and atoms relaxed, at 0 K", "program": "dft", "known_error": "In our tests of r²SCAN on three strongly magnetic metals, the net moment's fall with pressure was within 12% of the measured one in two of them, but three times too small in YFe₂, and in 29 crystals whose d ln m/d ln V was 1 or more, another meta-GGA found no magnetic order in half, and typically differed by a factor of two in the rest."}, "notes": ["The remaining notes are on the crystal's structure and ground state.", "r²SCAN puts the magnetic metals Cr, Fe and Co too low in energy beside many of their compounds, so one that has been made can seem unstable, most of all where that element is among its competing phases.", "r²SCAN can give a metal moments that are too large, or that the real one lacks, and can choose the wrong order."], "structure": {"cell": {"a": 4.984, "c": 24.422}, "sites": [["Zr", "3a", 0, 0, 0], ["Zr", "3a", 0, 0, 0.1259], ["Zr", "3a", 0, 0, 0.5022], ["Nb", "3a", 0, 0, 0.6263], ["Fe", "3a", 0, 0, 0.3134], ["Fe", "3a", 0, 0, 0.8136], ["Fe", "9b", 0.1669, 0.8331, 0.3961], ["Fe", "9b", 0.1666, 0.8334, 0.8977]], "relaxed_in": "r²SCAN", "starting_structure": "a calculated one from the Alexandria database"}, "values": {"log_moment_slope_with_log_volume": 1.23, "hydrostatic_bulk_modulus_GPa": 144}, "ground_state": {"method": "r²SCAN", "program": "dft", "energy_above_hull_meV_per_atom": 15, "magnetic_order": "ferrimagnetic"}, "notes_on_the_results": {"notes": ["With 2% less and more volume (steps of 0.02 in ln V), and the shape and atoms relaxed, in the same magnetic order, the pressure changes by +3.00 and −2.76 GPa, which is a bulk modulus of 144 GPa. Each 1% of volume changes a by 0.33% and c by 0.33%.", "The integral of the spin density's size, which is 2.13 μB per atom, changes by −2.49% when squeezed and by +2.43% when stretched, so d ln m/d ln V is 1.23. The net moment changes by −0.228 and +0.217 μB per formula unit."]}, "run_times": {"this_property": ["r²SCAN relaxation in a fixed cell, 5 runs (12 atoms, 500 k-points, spin-polarised): from 21 s (1 step) to 72 s (3 steps) on 16 vCPUs, summing to 3.6 min."]}}